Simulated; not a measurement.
{"property": "core-level binding energies and their shifts (XPS)", "surface": "amorphous Al₂O₃ with 7.2 F per nm²", "species": "MgCp2 (bis(cyclopentadienyl)magnesium), adsorbed whole. Its Mg is bonded to 2 F of the surface; 1 of its C is bonded to 1 Al of the surface. Within the adsorbate 4 Mg–C bonds opened. Within the slab 1 Al–O and 1 Al–F bonds opened and 1 Al–F and 1 Al–O bonds formed.", "structure_from": "r²SCAN+rVV10 in our DFT code relaxed it, after a search with a learned potential. It's the lowest structure found in which the adsorbate stays whole, and its reactions, which may lead lower, weren't searched for. In that functional it lies at -1.80 eV from the clean slab and the free adsorbate.", "series": ["Core levels after adsorption of the compounds MCp2 on amorphous Al₂O₃ with 7.2 F per nm², changing the central atom M"], "slab": "The slab was cut from a glass that the learned potential PET-MAD-S 1.6 quenched from the melt, and that r²SCAN+rVV10 relaxed to zero stress. Its lower part is held, and carries three split water molecules. That potential placed the water, and annealed the slab, and r²SCAN+rVV10 then chose among several forms. The top's F atoms took the places of the hydroxyls from four split water molecules. Here its cell has 36 Al, 53 O, 8 F, 16 H, Mg and 10 C in all, on 1.11 nm², which makes 0.90 of the added species per nm². This is one patch of 1.1 nm² of one glass, whose sites differ from each other and from other patches'. The clean face is metastable, as a rearranged form of a slab of 103 atoms lies about 1.2 eV lower in r²SCAN+rVV10.", "definition": "A binding energy is the energy that takes one electron out of that atom's core shell, with the other electrons relaxed and the nuclei held, as in the main line of an X-ray photoelectron spectrum (XPS). It counts from the clean face's vacuum level, with the substrate's own lines held where they are on the clean face, as spectra are aligned in practice. A measured spectrum counts from the sample's Fermi level, and so lies several eV lower, so it's the distances between the lines here, the substrate's included, that compare with one. A shift is this line less the other, so that a positive one is a higher binding energy. Its initial-state part is the change in the depth of the shell's Kohn–Sham level without a hole, and its final-state part is the rest, which is negative where the hole is better screened. Satellites, multiplets and vibrations are left out.", "method": "Plane-wave PAW DFT in VASP 6.6.1, in r²SCAN, HSE06 and PBEsol, all on that one structure, with a cutoff of 450 eV, real-space projectors, Gaussian smearing of 0.05 eV, the Γ point, and the Coulomb kernel cut off across the vacuum. The PAW files are Al_GW, O, F, H, Mg_GW and C. Each energy is the difference of two self-consistent total energies, with and without the hole (ΔSCF). The hole is spherical and has no spin, and the rest of the core is frozen. The runs have no spin. The electron leaves the slab. Our own classical correction turns the thin slab, with a hole in every cell, into a thick solid with one hole. It treats the hole as a charge in a layered dielectric (after Komsa and Pasquarello, Phys. Rev. Lett. 110, 095505, 2013), whose permittivity is the slab's own answer to a field in r²SCAN. With a hole the bands' fillings are held, with few or no empty bands, so VASP's warnings of too few bands and of their order are expected. The energy is minimised until a step gains under 3 meV, or for at most 16 steps (twice, if those still gain over 30), in PBEsol from the ground state's orbitals, and then in each other functional from the last one's. That aims at the state which grows out of the ground state, though where the hole pulls an empty level down, electrons can drift into it. Charges are Bader's, from critic2, and count the hole's own. They're only a rough guide to a shift, since a hole makes its atom's basin swell, and the border between two atoms of one element moves easily. So a species' gain of Bader electrons overstates what the hole draws from the slab, most of all where its atom is bonded to the surface. A bond here is a distance within about 0.4 Å of the sum of two covalent radii.", "scale": "The calculation gives only differences, so each functional is made to match one measured line of each element, which no shift depends on: Mg 2p3/2 at 49.5 eV from the Fermi level in magnesium (as given by the X-Ray Data Booklet), with HSE06 made to match r²SCAN on MgCp2 gas instead; C 1s at 290.84 eV in CH4 gas (as given by Wang and Chong, 2025); Al 2p3/2 at 72.7 eV from the Fermi level in aluminium (as given by Preobrajenski et al., 2021), with HSE06 made to match r²SCAN on AlCl3 gas instead; F 1s at 694.31 eV in HF gas (as given by Beach, 1985); O 1s at 539.9 eV in H2O gas (as given by Ozaki et al., 2016). ", "known_errors": "Our lab check was on OH, water and small molecules on oxides, half of them on TiO₂. r²SCAN missed 14 measured shifts between two lines of one element in one sample by 0.30 eV on average, or 11% of their mean size (HSE06 by 0.31 eV and PBEsol by 0.29 eV), and by 1.1 at most, and had the right sign in 14 of the 14 of 0.2 eV or more. It missed 4 distances between lines of unlike elements by 0.34 eV on average, or 0.16% (HSE06 by 0.26 eV and PBEsol by 0.53 eV), and by 0.5 at most. That met our own marks. It had no case like this one, with such a species on this sort of substrate, so these values' errors may be larger. The scale of Mg and Al is set in a metallic crystal, and carries over to other materials less well. On such scales r²SCAN's binding energies of gases were off from measurements by -0.1 to +0.1 eV for Sn, -1.2 to -0.3 eV for Ti, -1.1 to -0.3 eV for Cr, +0.3 to +0.4 eV for Fe and +0.2 to +0.9 eV for Co (at most 0.3%), and no other element was tested. A distance between such a line and another element's has that error too, and shifts between like compounds should be surer. On the molecules by which we chose the PAW files, r²SCAN's shifts differed on average from those of all-electron PySCF, whose whole core relaxes, by 0.29 eV for Mg (12%; 4 molecules; 0.07 eV in the final-state part alone), 0.05 eV for C (1%; 10 molecules; 0.03 eV in the final-state part alone), 0.15 eV for Al (6%; 6 molecules; 0.09 eV in the final-state part alone), 0.03 eV for F (3%; 8 molecules; 0.01 eV in the final-state part alone) and 0.03 eV for O (2%; 8 molecules; 0.05 eV in the final-state part alone). In tests on a few insulators and semiconductors, a line moved by 0.03 eV on average and 0.16 at most with the holes twice as far apart, at the same coverage (21 holes, in PBEsol); by 0.03 eV on average and 0.10 at most with a thicker slab (9 holes, in PBEsol); by 0.01 eV on average and 0.08 at most with a finer k-mesh (15 holes, in PBEsol); by 0.03 eV on average and 0.13 at most with a cutoff of 600 eV and exact projectors (9 holes, in r²SCAN). Between our thin slabs of one compound, the distance of the substrate's own lines from each other varies by up to about 0.4 eV (0.7 in SrTiO₃). No shift of a surface species from a free molecule was checked against measurements, and such a one also has the error of the face's vacuum level. The lines are for this coverage, and include the field of the species in the other cells. In three PBEsol tests outside metals, a quarter of the coverage moved a line by 0.14 to 0.37 eV, or 14 to 27% of the species' change to the vacuum level. A line also depends on its structure: bonds 0.02 Å shorter moved one molecule's Hf 4f by 0.22 eV.", "doubts_on_the_structure": ["It counts as whole, but has 4 Mg–C bonds stretched by over 18%, and so has gone part of the way to a reaction."], "not_calculated": "The lines of 2 further sorts of atom in or beside the species.", "substrate": {"about": "Its own lines are of a hole on one atom near the clean slab's middle, which is only 5 Å under its outermost atoms, moved by their initial-state shifts to the mean of that element's atoms there.", "binding_energy_eV": {"Al 2p3/2": {"r²SCAN": 81.18, "HSE06": 81.2, "PBEsol": 80.92}, "O 1s": {"r²SCAN": 537.72, "HSE06": 537.72, "PBEsol": 537.74}}, "standard_deviation_of_those_atoms'_levels_in_r²SCAN_eV": {"Al": 0.41, "O": 0.36}, "electronic_permittivity_in_the_slab's_middle_in_r²SCAN": 2.8, "change_of_the_vacuum_level_from_the_clean_face's_in_r²SCAN_eV": -1.1}, "lines": [{"line": "Mg 2p3/2", "atom": "Mg1", "which_is": "Mg in MgCp2, bonded to 6 C, and to 2 F of the surface", "atoms_like_it_with_itself": 1, "bond_lengths_ang": {"C": [2.32, 2.34, 2.34, 2.36, 2.37, 2.42], "surface F": [1.96, 1.97]}, "height_over_the_clean_face's_outermost_heavy_atom_ang": 0.8, "binding_energy_eV": {"r²SCAN": 57.57, "HSE06": 57.68, "PBEsol": 57.29}, "shifts": [{"from": "free MgCp2's Mg bonded to 10 C", "eV": {"r²SCAN": 0.91, "HSE06": 1.01, "PBEsol": 0.79}, "initial-state_part_in_r²SCAN_eV": 1.4, "final-state_part_in_r²SCAN_eV": -0.49}], "in_r²SCAN": {"bader_charge_without_and_with_the_hole_e": [1.68, 2.19], "species'_gain_of_bader_electrons_with_the_hole": 0.1, "correction_for_the_hole's_images_already_included_eV": 3.13}}, {"line": "C 1s", "atom": "C2", "which_is": "C in MgCp2, bonded to H and 2 C, and to Al of the surface", "atoms_like_it_with_itself": 1, "bond_lengths_ang": {"H": [1.09], "C": [1.43, 1.45], "surface Al": [2.03]}, "height_over_the_clean_face's_outermost_heavy_atom_ang": 0.7, "binding_energy_eV": {"r²SCAN": 290.86, "HSE06": 290.94, "PBEsol": 290.9}, "shifts": [{"from": "free MgCp2's C bonded to H, 2 C and Mg", "eV": {"r²SCAN": 0.89, "HSE06": 0.93, "PBEsol": 0.82}, "initial-state_part_in_r²SCAN_eV": 1.56, "final-state_part_in_r²SCAN_eV": -0.67}], "in_r²SCAN": {"bader_charge_without_and_with_the_hole_e": [-0.59, -1.46], "species'_gain_of_bader_electrons_with_the_hole": 0.13, "correction_for_the_hole's_images_already_included_eV": 3.11}}, {"line": "C 1s", "atom": "C3", "which_is": "C in MgCp2, bonded to H, 2 C and Mg", "atoms_like_it_with_itself": 5, "bond_lengths_ang": {"H": [1.08], "C": [1.42, 1.42], "Mg": [2.36]}, "height_over_the_clean_face's_outermost_heavy_atom_ang": 2.5, "binding_energy_eV": {"r²SCAN": 290.21, "HSE06": 290.29, "PBEsol": 290.24}, "shifts": [{"from": "free MgCp2's C bonded to H, 2 C and Mg", "eV": {"r²SCAN": 0.24, "HSE06": 0.28, "PBEsol": 0.16}, "initial-state_part_in_r²SCAN_eV": 0.93, "final-state_part_in_r²SCAN_eV": -0.69}], "in_r²SCAN": {"bader_charge_without_and_with_the_hole_e": [-0.16, -1.27], "species'_gain_of_bader_electrons_with_the_hole": 0.07, "range_of_the_like_atoms'_initial-state_shifts_from_this_one_eV": [-0.04, 0.05], "correction_for_the_hole's_images_already_included_eV": 3.23}}, {"line": "C 1s", "atom": "C4", "which_is": "C in MgCp2, bonded to H, 2 C and Mg", "atoms_like_it_with_itself": 1, "bond_lengths_ang": {"H": [1.09], "C": [1.4, 1.43], "Mg": [2.42]}, "height_over_the_clean_face's_outermost_heavy_atom_ang": 2.2, "binding_energy_eV": {"r²SCAN": 290.82, "HSE06": 290.9, "PBEsol": 290.84}, "shifts": [{"from": "free MgCp2's C bonded to H, 2 C and Mg", "eV": {"r²SCAN": 0.85, "HSE06": 0.89, "PBEsol": 0.76}, "initial-state_part_in_r²SCAN_eV": 1.55, "final-state_part_in_r²SCAN_eV": -0.7}], "in_r²SCAN": {"bader_charge_without_and_with_the_hole_e": [-0.23, -1.34], "species'_gain_of_bader_electrons_with_the_hole": 0.1, "correction_for_the_hole's_images_already_included_eV": 3.18}}, {"line": "C 1s", "atom": "C5", "which_is": "C in MgCp2, bonded to H and 2 C", "atoms_like_it_with_itself": 3, "bond_lengths_ang": {"H": [1.08], "C": [1.38, 1.45]}, "height_over_the_clean_face's_outermost_heavy_atom_ang": 0.9, "binding_energy_eV": {"r²SCAN": 290.73, "HSE06": 290.82, "PBEsol": 290.75}, "shifts": [{"from": "free MgCp2's C bonded to H, 2 C and Mg", "eV": {"r²SCAN": 0.76, "HSE06": 0.81, "PBEsol": 0.67}, "initial-state_part_in_r²SCAN_eV": 1.59, "final-state_part_in_r²SCAN_eV": -0.83}], "in_r²SCAN": {"bader_charge_without_and_with_the_hole_e": [-0.07, -1.23], "species'_gain_of_bader_electrons_with_the_hole": 0.1, "range_of_the_like_atoms'_initial-state_shifts_from_this_one_eV": [-0.08, 0.3], "correction_for_the_hole's_images_already_included_eV": 3.13}}, {"line": "Al 2p3/2", "atom": "Al6", "which_is": "surface Al bonded to F and 2 O, and to C of the species", "atoms_like_it_with_itself": 1, "bond_lengths_ang": {"F": [1.72], "O": [1.74, 1.78], "species C": [2.03]}, "height_over_the_clean_face's_outermost_heavy_atom_ang": -1.0, "binding_energy_eV": {"r²SCAN": 81.01, "HSE06": 80.99, "PBEsol": 80.78}, "shifts": [{"from": "the substrate's own line", "eV": {"r²SCAN": -0.17, "HSE06": -0.21, "PBEsol": -0.14}, "initial-state_part_in_r²SCAN_eV": -0.04, "final-state_part_in_r²SCAN_eV": -0.13}], "in_r²SCAN": {"bader_charge_without_and_with_the_hole_e": [2.45, 2.73], "correction_for_the_hole's_images_already_included_eV": 2.98}}, {"line": "F 1s", "atom": "F7", "which_is": "surface F bonded to Al, and to Mg of the species", "atoms_like_it_with_itself": 2, "bond_lengths_ang": {"Al": [1.72], "species Mg": [1.97]}, "height_over_the_clean_face's_outermost_heavy_atom_ang": 0.2, "binding_energy_eV": {"r²SCAN": 693.01, "HSE06": 692.93, "PBEsol": 692.85}, "in_r²SCAN": {"bader_charge_without_and_with_the_hole_e": [-0.88, -0.05], "correction_for_the_hole's_images_already_included_eV": 3.03}}, {"line": "O 1s", "atom": "O8", "which_is": "surface O bonded to 3 Al", "atoms_like_it_with_itself": 1, "bond_lengths_ang": {"Al": [1.75, 1.76, 2.0]}, "height_over_the_clean_face's_outermost_heavy_atom_ang": -2.4, "binding_energy_eV": {"r²SCAN": 537.72, "HSE06": 537.71, "PBEsol": 537.7}, "shifts": [{"from": "the substrate's own line", "eV": {"r²SCAN": 0.0, "HSE06": 0.0, "PBEsol": -0.04}, "initial-state_part_in_r²SCAN_eV": -0.19, "final-state_part_in_r²SCAN_eV": 0.19}], "in_r²SCAN": {"bader_charge_without_and_with_the_hole_e": [-1.65, -0.93], "correction_for_the_hole's_images_already_included_eV": 2.81}}, {"line": "Al 2p3/2", "atom": "Al9", "which_is": "surface Al bonded to 4 O and F", "atoms_like_it_with_itself": 1, "bond_lengths_ang": {"O": [1.78, 1.79, 1.79, 1.8], "F": [2.06]}, "height_over_the_clean_face's_outermost_heavy_atom_ang": -6.3, "binding_energy_eV": {"r²SCAN": 80.73, "HSE06": 80.73, "PBEsol": 80.47}, "shifts": [{"from": "the substrate's own line", "eV": {"r²SCAN": -0.45, "HSE06": -0.47, "PBEsol": -0.46}, "initial-state_part_in_r²SCAN_eV": -0.42, "final-state_part_in_r²SCAN_eV": -0.03}], "in_r²SCAN": {"bader_charge_without_and_with_the_hole_e": [2.51, 3.0], "correction_for_the_hole's_images_already_included_eV": 2.66}}], "agreement_of_the_functionals": {"shifts_whose_sign_they_agree_on": 7, "shifts_whose_sign_they_disagree_on": 0, "other_shifts_within_0.1_eV_of_zero_in_one_or_more": 1, "their_mean_span": "0.11 eV, or 20% of the shifts' mean size"}, "clean_face's_top_atoms'_binding_energies_in_r²SCAN_eV": ["F bonded to 2 Al, 0.0 Å deep: 692.31", "F bonded to 2 Al, 1.3 Å deep: 693.33", "Al bonded to 2 F and 2 O, 1.0 Å deep: 81.18", "Al bonded to 2 F and 2 O, 2.4 Å deep: 81.94", "O bonded to 3 Al, 2.1 Å deep: 537.58", "O bonded to 3 Al, 2.3 Å deep: 538.76", "F bonded to Al, 0.5 Å deep: 690.53", "F bonded to Al, 1.5 Å deep: 691.86", "Al bonded to 2 F and 3 O, 1.5 Å deep: 81.08", "Al bonded to F and 4 O, 2.0 Å deep: 82.10", "Al bonded to 4 O and 2 F, 2.7 Å deep: 81.97", "Al bonded to 4 O, 2.9 Å deep: 80.53", "Al bonded to 4 O, 2.7 Å deep: 81.53"], "structure": {"about": "In Å, with z along the outward normal. The atoms with lines are numbered, and the rest of the species and the slab's nearest atoms follow.", "cell_ang": [[10.363, 0.0, 0.0], [-0.074, 10.699, 0.0], [0.0, 0.0, 25.0]], "atoms": ["Mg1 0.00 0.00 0.00", "C2 -3.67 -0.58 -0.16", "C3 1.61 0.31 1.70", "C4 -1.95 -0.49 1.34", "C5 -3.17 -1.91 0.04", "Al6 -2.59 -0.31 -1.86", "F7 -0.57 1.77 -0.66", "O8 0.63 2.24 -3.26", "Al9 1.50 3.71 -7.17", "C 2.12 0.92 0.53", "C 2.29 -0.09 -0.46", "C 1.90 -1.33 0.12", "C 1.48 -1.08 1.45", "H 1.39 0.81 2.63", "H 2.32 1.97 0.40", "H 2.70 0.05 -1.45", "H 1.93 -2.29 -0.37", "H 1.15 -1.83 2.15", "C -2.12 -1.85 0.94", "C -2.91 0.29 0.69", "H -4.67 -0.35 -0.55", "H -3.56 -2.80 -0.44", "H -1.51 -2.68 1.27", "H -1.29 -0.14 2.13", "H -3.07 1.35 0.81", "Al 0.06 2.93 -1.75", "F -0.93 -0.66 -1.60", "O -2.76 1.19 -2.72", "Al 1.38 1.22 -4.48", "O 3.28 3.74 -7.34", "O -3.34 -1.19 -3.21", "O 1.35 2.01 -7.71", "O 0.16 4.35 -6.18", "O 0.97 4.62 -8.63", "Al -0.05 3.75 -4.38", "F 1.72 2.95 -5.26", "F 4.09 -1.74 -2.27", "F 1.19 3.79 -0.90", "O -1.26 3.81 -2.52", "F 1.62 7.52 -2.79", "F -5.38 0.77 -2.82", "Al -3.92 0.36 -4.05", "O -1.63 2.85 -4.79", "O 1.10 5.00 -3.54", "O 0.05 0.98 -5.73", "O 3.03 5.38 -5.46", "Al 1.61 1.91 -9.47", "Al 2.33 4.73 -9.85", "O -3.31 -4.02 -3.20"]}, "run_times": ["the ground state of a slab in VASP, in PBEsol and then r²SCAN and then HSE06, with its answer to a field (124 atoms): 808 s on 16 vCPUs (AMD EPYC).", "a core hole of a slab in VASP, in PBEsol and then r²SCAN and then HSE06, 9 runs (124 atoms): 418 to 679 s each on 16 vCPUs (AMD EPYC, Intel Xeon)."]}